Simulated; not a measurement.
{"formula": "TiNiRhIn", "space_group": "I-4m2", "property": "plasma frequency and Fermi velocity", "method": {"name": "r²SCAN", "program": "The DFT code and BoltzTraP2 26.3.1", "known_error": "In our tests on 28 metals, its plasma frequencies missed the measured ones by 13% in the median and were mostly too high, most of all in the magnets Fe and FeSn, at 1.7 and 2.6 times the measured."}, "notes": ["BoltzTraP2 interpolated the bands from 2041 irreducible k-points. The sums over the Fermi surface are at 300 K, without spin–orbit coupling. The plasma frequency is Drude's, unscreened. All electrons are taken to have one mean free path λ, which isn't calculated. Correlations that make electrons heavier are left out."], "values": {"plasma_frequency_eV": 1.91, "rms_fermi_velocity_1e5_m_per_s": 2.57, "resistivity_times_mean_free_path_1e-16_ohm_m2": 38.0, "lowest_plasma_frequency_eV": 1.56, "highest_plasma_frequency_eV": 2.46, "resistivity_times_mean_free_path_along_best_axis_1e-16_ohm_m2": 24.7, "resistivity_times_mean_free_path_along_worst_axis_1e-16_ohm_m2": 52.1}, "structure": {"cell": {"a": 4.066, "c": 7.156}, "sites": [["Ti", "2a", 0, 0, 0], ["Ni", "2c", 0, 0.5, 0.25], ["Rh", "2d", 0, 0.5, 0.75], ["In", "2b", 0, 0, 0.5]], "relaxed_in": "r²SCAN", "starting_structure": "a calculated one from the Alexandria database"}, "ground_state": {"method": "r²SCAN", "program": "dft", "energy_above_hull_meV_per_atom": 70, "magnetic_order": "none"}, "notes_on_the_results": {"notes": ["The plasma frequency is 1.56 eV in the ab plane and 2.46 along c, with a root mean square of 1.91. On their own k-mesh, these sums have 0.31 states per eV and atom at the Fermi level.", "The resistivity times λ is 52.1 × 10⁻¹⁶ Ω m² in the ab plane and 24.7 along c, with a harmonic mean of 38.0."]}, "run_times": {"this_property": ["r²SCAN single point with band energies, 6 runs (4 atoms, 800 k-points): from 13 s (bands at 163 k-points) to 30 s (bands at 851 k-points) on 4 vCPUs (AMD EPYC), summing to 2.0 min.", "r²SCAN single point with band energies (4 atoms, 800 k-points, bands at 2,041 k-points): 25 s on 16 vCPUs (AMD EPYC).", "BoltzTraP2, band interpolation and Boltzmann transport, 4 runs (4 atoms, 4 bands): from 5 s (301 irreducible k-points) to 28 s (2,041 irreducible k-points) on 4 vCPUs (AMD EPYC), summing to 48 s.", "Together these used 18 vCPU-minutes."]}}